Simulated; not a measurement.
{"formula": "HfTaAlC", "space_group": "P-6m2", "property": "Bader charges", "method": {"name": "r²SCAN, with Bader's analysis of the density", "program": "our DFT code", "known_error": "In our tests on over 100 crystals, our DFT code's and VASP's mean charges of an element differed by 0.01 e in the median, and by about 0.3 e at most, in perchlorates, where our DFT code's match a calculation with all the electrons."}, "notes": ["Sites are numbered by element in the order of the structure's list, and are given only where an element's atoms differ by 0.05 e or more.", "A Bader charge is not an oxidation state: in a salt it's usually smaller, and in an alloy it also counts how the atoms share the space.", "Our own script averages the atoms' charges, and gives any maximum of the density on a bond between two like atoms of a non-metal or metalloid to those atoms.", "Electrons between the atoms, as in an electride, count as an atom's unless the density has a maximum there.", "The values leave out spin–orbit coupling."], "structure": {"cell": {"a": 3.155, "c": 14.146}, "sites": [["Hf", "2g", 0, 0, 0.3344], ["Ta", "2h", "1/3", "2/3", 0.1555], ["Al", "1a", 0, 0, 0], ["Al", "1d", "1/3", "2/3", 0.5], ["C", "2i", "2/3", "1/3", 0.2421]], "relaxed_in": "r²SCAN", "starting_structure": "a calculated one, made by putting other elements into a structure from the Materials Project or the Crystallography Open Database and relaxing it with the learned potential PET-OMat"}, "values": {"mean_charges_e": {"Hf": 1.5, "Ta": 1.11, "Al": -0.54, "C": -2.08}, "charges_of_unlike_sites_e": {"Al1": -0.21, "Al2": -0.86}, "mean_basin_volumes_Å3": {"Hf": 13.8, "Ta": 15.3, "Al": 19.9, "C": 12.0}}, "ground_state": {"method": "r²SCAN", "program": "our DFT code", "energy_above_hull_meV_per_atom": 33, "magnetic_order": "none"}, "run_times": {"this_property": ["Our DFT code, r²SCAN single point with Bader charges (8 atoms, 1,024 k-points): 40 s on 4 vCPUs (AMD EPYC)."]}}